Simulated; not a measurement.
{"formula": "Na3LiTi2Si4O14·2H2O", "space_group": "C2/c", "property": "effective masses", "method": {"name": "r²SCAN without spin–orbit coupling or phonons, as the bare bands' conductivity masses, averaged over each edge's carriers at 300 K", "program": "The DFT code and BoltzTraP2 26.3.1"}, "notes": ["A carrier's mass is the harmonic mean over directions.", "The distance to the next band is the least at one k-point, among the states within 0.1 eV of the edge.", "A density-of-states mass gives the effective density of states at 300 K, and can lie under the conductivity mass where a band isn't parabolic.", "Values are capped at 50 mₑ. A heavier mass is only rough, and the interpolation's noise can make it far too light.", "Coordinates of k are in the reciprocal axes of the conventional cell.", "The remaining notes are on the crystal's structure and ground state.", "In a wide-gap oxide of Ti, V, Nb, Ta, Mo or W, the gap in r²SCAN is typically 0 to 15% below the measured edge of absorption, by our tests."], "caution": "Some of these results are doubtful; see the notes after them.", "structure": {"cell": {"a": 28.466, "b": 8.567, "c": 5.206, "beta": 90.83}, "sites": [["Na", "4e", 0, 0.1453, 0.25], ["Na", "8f", 0.1653, 0.3117, 0.6154], ["Li", "4e", 0, 0.5104, 0.25], ["Ti", "8f", 0.1645, 0.0944, 0.1253], ["H", "8f", 0.0445, 0.1796, 0.7568], ["H", "8f", 0.0775, 0.0916, 0.5708], ["Si", "8f", 0.092, 0.4012, 0.0403], ["Si", "8f", 0.2363, 0.4072, 0.2083], ["O", "8f", 0.0371, 0.3724, 0.0181], ["O", "8f", 0.0447, 0.1023, 0.6206], ["O", "8f", 0.1099, 0.471, 0.3214], ["O", "8f", 0.1248, 0.249, 0.9892], ["O", "8f", 0.1357, 0.0713, 0.4333], ["O", "8f", 0.207, 0.0847, 0.7895], ["O", "8f", 0.2133, 0.2384, 0.2446], ["O", "8f", 0.2152, 0.4864, 0.9439]], "relaxed_in": "r²SCAN", "starting_structure": "a measured one from the Crystallography Open Database"}, "values": {"electron_mass_mₑ": "over 50", "electron_masses_by_direction_mₑ": {"along b": "over 50", "along c": "over 50", "along a": "over 50"}, "electron_density_of_states_mass_mₑ": 30, "effective_density_of_conduction_states_at_300_K_per_cm3": 4.1e+21, "conduction_bottom_at": "near k = (0.5, 0.38, −0.31)", "distance_to_the_next_conduction_band_eV": 0.0, "hole_mass_mₑ": 22, "hole_masses_by_direction_mₑ": {"at 6° from the normal to the bc plane": 15, "along b": 18, "at 6° from c": "over 50"}, "hole_density_of_states_mass_mₑ": 19, "effective_density_of_valence_states_at_300_K_per_cm3": 2e+21, "valence_top_at": "near k = (0.93, 0, −0.26)", "distance_to_the_next_valence_band_eV": 0.0}, "ground_state": {"method": "r²SCAN", "program": "dft", "energy_above_hull_meV_per_atom": 0, "magnetic_order": "none"}, "notes_on_the_results": {"notes": ["Electrons, whose edge lies at a point near k = (0.5, 0.38, −0.31): 57 mₑ along b, 66 along c and 2400 along a, with a harmonic mean of 90. Their density-of-states mass, with all bands and valleys, is 29.8 mₑ. At the edge's own wavevector, the next band lies 0.01 eV higher. Among the states within 0.1 eV of the edge, that vertical distance falls to zero.", "Holes, whose edge lies at a point near k = (0.93, 0, −0.26): 14.6 mₑ at 6° from the normal to the bc plane, 18.4 along b and 71 at 6° from c, with a harmonic mean of 21.9. Their density-of-states mass, with all bands and valleys, is 18.6 mₑ. At the edge's own wavevector, the next band lies 0.04 eV lower. Among the states within 0.1 eV of the edge, that vertical distance falls to zero.", "HSE06 puts the valence top at zone-boundary point k = (1, 0, 0), so the holes' masses may differ from these.", "A check of the slopes at some points suggests that the interpolation makes the holes about 8% too heavy."], "on_the_method": {"known_error": "We have no test on bands as narrow as its electrons' and holes', whose masses depend strongly on the functional, and whose real carriers often hop as small polarons."}}, "run_times": {"this_property": ["r²SCAN single point with band energies, 6 runs (60 atoms, 18 k-points): from 10 s (bands at 2 k-points) to 2.2 min (bands at 320 k-points) on 16 vCPUs (AMD EPYC), summing to 6.5 min.", "BoltzTraP2, band interpolation and Boltzmann transport (60 atoms, 21 bands, 240 irreducible k-points): 4 s on 4 vCPUs (Intel Xeon).", "Together these used 1.7 vCPU-hours."]}}